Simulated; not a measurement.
{"formula": "Ra(PF6)2", "space_group": "P1", "property": "relaxed structure and formation energy", "method": {"name": "r²SCAN+rVV10", "program": "dft", "known_error": "On layered crystals in our tests, it missed measured formation enthalpies by 0.08 eV per atom and volumes by 1.9% on average; but in 131 F-rich crystals, r²SCAN+rVV10, mostly without a U, made every volume smaller than the measured one, by 6% on average."}, "notes": ["The values with spin–orbit coupling rest on a further run, with no atom moved. All the others leave it out.", "The hull is built from a list of measured and predicted phases of these elements, in the same method. Most of those were relaxed by a learned potential and then loosely by DFT, which in a few left the potential's cell as it was.", "A label such as P1 counts that element's sites, in the structure's order.", "The formation energy is relative to bcc Ra, black P (measured enthalpies usually start from red P or else from white P, which lies higher) and F₂ molecules.", "Our list of phases has no other structure of this formula, so none was compared.", "Nearly all the compounds of Ra from which the hull is built are copies of like elements' compounds, so a missing competing phase is likelier than usual.", "Radium has no stable isotope, so this crystal is radioactive.", "The gap of a halide in r²SCAN+rVV10 is typically 25 to 35% too narrow, by our tests."], "values": {"formation_energy_eV_per_atom": -3.166, "energy_above_hull_meV_per_atom": 0, "cohesive_energy_eV_per_atom": 4.46, "band_gap_eV": 8.27, "gap_is_direct": true, "least_direct_gap_eV": 8.27, "density_g_per_cm3": 4.14, "volume_Å3_per_atom": 13.78, "magnetic_order": "none", "formation_energy_with_spin_orbit_eV_per_atom": -3.164, "band_gap_with_spin_orbit_eV": 8.28, "least_direct_gap_with_spin_orbit_eV": 8.28, "dimensions_of_bonding": 2, "is_polar": true, "nearest_neighbours_Å": {"P–F": 1.55, "Ra–F": 2.8}, "neighbours": {"Ra": "13 F at 2.80 to 3.14 Å [2 more F at 3.36 to 3.42 Å]", "P1 and P2": "6 F at 1.55 to 1.71 Å", "F1, F4 and F12": "1 P at 1.59 to 1.63 Å and 1 Ra at 2.98 to 3.06 Å", "F2, F7, F8, F9 and F10": "1 P at 1.64 to 1.71 Å and 2 Ra at 2.80 to 3.14 Å", "F3, F5, F6 and F11": "1 P at 1.55 to 1.57 Å"}, "lowest_mixture_of_other_formulas": [{"formula": "PF5", "space_group": "P6_3/mmc", "share_of_atoms": 0.8, "formation_energy_eV_per_atom": -2.827, "structure_is_from": "the Materials Project"}, {"formula": "RaF2", "space_group": "Fm-3m", "share_of_atoms": 0.2, "formation_energy_eV_per_atom": -4.109}], "energy_above_that_mixture_meV_per_atom": -83}, "structure": {"cell": {"a": 5.122, "b": 5.277, "c": 9.132, "alpha": 77.72, "beta": 76.1, "gamma": 60.26}, "sites": [["Ra", "1a", 0, 0, 0], ["P", "1a", 0.3569, 0.41, 0.7371], ["P", "1a", 0.3029, 0.2836, 0.2719], ["F", "1a", -0.0185, 0.4681, 0.2056], ["F", "1a", 0.0886, 0.4941, 0.8968], ["F", "1a", 0.1595, 0.7288, 0.6625], ["F", "1a", 0.1773, 0.2747, 0.6881], ["F", "1a", 0.2125, 0.534, 0.3697], ["F", "1a", 0.179, 0.1044, 0.3988], ["F", "1a", 0.4068, 1.0379, 0.1503], ["F", "1a", 0.4418, 0.4625, 0.123], ["F", "1a", 0.5269, 0.5323, 0.8134], ["F", "1a", 0.542, 0.087, 0.8372], ["F", "1a", 0.6165, 0.3194, 0.5986], ["F", "1a", 0.6427, 0.0999, 0.3106]], "relaxed_in": "r²SCAN+rVV10", "before_relaxation": {"source": "a guess, made by putting other elements into another crystal's structure, with its cell estimated from like compounds, by learned potentials and a fit to DFT's volumes", "space_group": "P1", "cell": {"a": 5.214, "b": 5.292, "c": 9.14, "alpha": 76.6, "beta": 80.13, "gamma": 60.96}, "sites": [["Ra", "1a", 0, 0, 0], ["P", "1a", 0.3176, 0.4326, 0.7311], ["P", "1a", 0.3295, 0.2508, 0.2658], ["F", "1a", 0.0167, 0.4063, 0.1838], ["F", "1a", 0.0725, 0.5091, 0.8855], ["F", "1a", 0.1114, 0.7471, 0.6467], ["F", "1a", 0.1443, 0.2841, 0.6864], ["F", "1a", 0.2161, 0.5274, 0.3437], ["F", "1a", 0.2177, 0.0745, 0.3974], ["F", "1a", 0.447, 0.987, 0.1608], ["F", "1a", 0.4486, 0.4312, 0.1117], ["F", "1a", 0.4852, 0.5654, 0.8035], ["F", "1a", 0.5125, 0.1102, 0.8417], ["F", "1a", 0.5592, 0.3455, 0.5991], ["F", "1a", 0.6528, 0.0993, 0.3215]]}}, "notes_on_the_results": {"notes": ["DFT reaches this structure both by itself and after a learned potential has taken the relaxation's first steps. No distortion of lower symmetry was looked for, except any that an order of spins or orbitals brings, so the crystal may be unstable against one.", "Through its 13 F, Ra shares faces with 2 P, edges with 4 Ra and 3 P, and corners with 2 Ra and 1 P. Through its 6 F, P1 shares a face with 1 Ra, and edges with 2 Ra. Through its 6 F, P2 shares a face with 1 Ra, an edge with 1 Ra, and a corner with 1 Ra.", "The strongest bonds, judged by their lengths, form layers, and the shortest contact between those is F–F at 2.79 Å.", "No moments survive from a start with parallel spins.", "The band gap is direct, at Γ. The valence bands are as high at the zone-boundary point k = (0.5, 0, 0), to within 0.01 eV. Here k is in the reciprocal axes of the conventional cell."]}, "run_times": {"relaxation_and_ground_state": ["The learned potential PET-MAD, first guess at the structure, which DFT may not use (15 atoms): 24 s on 4 vCPUs (AMD EPYC).", "r²SCAN+rVV10 single point, 2 runs (15 atoms, 60 k-points, spin-polarised): 36 to 50 s each on 16 vCPUs (Intel Xeon).", "r²SCAN+rVV10 single point (15 atoms, 32 k-points): 53 s on 4 vCPUs (Intel Xeon).", "r²SCAN+rVV10 relaxation, 4 runs (15 atoms): from 43 s (196 k-points, 2 steps) to 4.3 min (60 k-points, 23 steps) on 16 vCPUs, summing to 9.4 min.", "r²SCAN+rVV10 single point with band energies, 2 runs (15 atoms, 60 k-points): 20 s (bands at 14 k-points) and 25 s (bands at 133 k-points) on 16 vCPUs.", "r²SCAN+rVV10+SOC single point with band energies (15 atoms, 32 k-points, bands at 12 k-points): 57 s on 16 vCPUs (Intel Xeon).", "Together these used 3.4 vCPU-hours."]}}